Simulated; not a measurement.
{"formula": "HfZrSe6", "space_group": "Pm", "property": "one free layer's structure and bands, and the energy to peel it off the crystal", "method": {"name": "r²SCAN+rVV10, with HSE06 for the gap that is marked so", "program": "dft", "known_error": "In our tests its exfoliation energies lay within the wide scatter of measurements for three crystals and 35% under the one measurement for a fourth, the gaps of 11 monolayers were on average a fifth narrower than tunnelling spectra give on a substrate (which itself narrows them), and the ionisation energies of three dichalcogenides were within 0.15 eV of the usual values on a substrate, so that with the narrow gaps their affinities came out 0.4 to 0.6 eV too large, while wide-gap BN's ionisation energy was 1.5 eV too small. Those tests were all without HSE06."}, "notes": ["X lies along the layer's a, and Y along its b.", "The layer is polar, so its ionisation energies and affinities are for its lower face and then its upper one, by the heights in its structure.", "The layer's other figures leave out spin–orbit coupling.", "The shortest contact between the crystal's layers is Se–Se.", "The layer was relaxed with about 14 Å of vacuum between its images, keeping its symmetry, and wasn't tested for distortions or unstable vibrations. Its cell is converged to about 0.3% by its stress, with any steps made between relaxations in fixed cells.", "The space group and the ground state are the bulk crystal's, as are the sizes of the errors in the later notes, though their warnings about the method hold for the layer too."], "caution": "Some of these results are doubtful; see the notes after them.", "structure": {"free_layer": {"layer_group_in_its_standard_setting": "pmm2", "cell": {"a": 3.743, "b": 5.432, "gamma": 90.0}, "columns": ["element", "x", "y", "height_Å"], "atoms": [["Hf", 0.0, 0.5, -1.482], ["Zr", 0.5, 0.0, 1.458], ["Se", 0.5, 0.2831, -3.092], ["Se", 0.5, 0.7169, -3.092], ["Se", 0.0, 0.0, -0.528], ["Se", 0.5, 0.5, 0.479], ["Se", 0.0, 0.2161, 3.092], ["Se", 0.0, 0.7839, 3.092]], "relaxed_in": "r²SCAN+rVV10"}, "bulk_crystal": {"cell": {"a": 5.421, "b": 3.744, "c": 9.48, "beta": 97.62}, "sites": [["Hf", "1a", 0, 0, 0], ["Zr", "1b", 0.4282, 0.5, 0.687], ["Se", "1a", 0.1682, 0, 0.5161], ["Se", "1a", 0.4775, 0, 0.8987], ["Se", "1a", 0.6003, 0, 0.5107], ["Se", "1b", 0.26, 0.5, 0.1687], ["Se", "1b", 0.8263, 0.5, 0.174], ["Se", "1b", 0.9518, 0.5, 0.7913]], "relaxed_in": "r²SCAN+rVV10", "starting_structure": "a calculated one from the Open Quantum Materials Database"}}, "values": {"exfoliation_energy_meV_per_Å2": 20.8, "exfoliation_energy_meV_per_atom": 53, "layer_band_gap_eV": 0.8, "layer_gap_is_direct": false, "layer_least_direct_gap_eV": 1.01, "layer_valence_top_at": "a point 0.2 of the way from Γ to Y", "layer_conduction_bottom_at": "a point near Y", "layer_band_gap_hse06_eV": 1.25, "layer_band_gap_with_spin_orbit_eV": 0.69, "layer_ionisation_energy_eV": [5.66, 5.59], "layer_electron_affinity_eV": [4.86, 4.79], "layer_step_in_vacuum_level_eV": 0.07, "layer_magnetic_order": "none", "layer_thickness_between_outermost_nuclei_Å": 6.18, "layer_strain_when_freed_percent": {"least": 0.0, "greatest": 0.2}, "layer_spacing_in_the_crystal_Å": 9.4, "shortest_contact_between_layers_Å": 3.88}, "ground_state": {"method": "r²SCAN+rVV10", "program": "dft", "energy_above_hull_meV_per_atom": 0, "magnetic_order": "none"}, "notes_on_the_results": {"notes": ["Where the edges lie is less sure than the gap, since other valleys may come close.", "In HSE06, by the DFT code, at the same positions and without spin–orbit coupling or a dipole correction, the layer's gap is 1.25 eV, indirect by 0.14 eV. The crystal's gap in HSE06 is 0.99 eV.", "In the DFT code's r²SCAN+rVV10, with no dipole correction, the layer's gap is 0.69 eV with spin–orbit coupling and 0.80 eV without.", "The remaining notes are on the crystal's structure and ground state.", "At its size, the gap in r²SCAN+rVV10 is typically 20 to 40% too narrow, by our tests, and can be under half the real one."]}, "run_times": {"this_property": ["r²SCAN+rVV10 single point, 7 runs (8 atoms): from 17 s (54 k-points, cell with vacuum) to 33 s (216 k-points) on 4 vCPUs (AMD EPYC), summing to 3.0 min.", "r²SCAN+rVV10 single point (8 atoms, 216 k-points): 19 s on 16 vCPUs (AMD EPYC).", "r²SCAN+rVV10 relaxation in a fixed cell, 4 runs (8 atoms, 54 k-points, cell with vacuum, 5 steps): 11 to 15 s each on 16 vCPUs (AMD EPYC), summing to 54 s.", "r²SCAN+rVV10 single point with band energies, 4 runs (8 atoms, 54 k-points, cell with vacuum): from 15 s (bands at 52 k-points) to 17 s (bands at 83 k-points) on 16 vCPUs (AMD EPYC), summing to 63 s.", "r²SCAN+rVV10 single point with band energies, 8 runs (8 atoms, 54 k-points, cell with vacuum): from 26 s to 28 s (both of those: bands at 22 k-points) on 4 vCPUs (AMD EPYC), summing to 3.6 min.", "HSE06 single point with band energies (8 atoms, 50 k-points, bands at 6 k-points): 52 s on 32 vCPUs (AMD EPYC).", "HSE06 single point with band energies (8 atoms, 80 k-points, bands at 4 k-points): 54 s on 16 vCPUs (AMD EPYC).", "r²SCAN+rVV10+SOC single point with band energies, 2 runs (8 atoms, 30 k-points): 31 s (bands at 16 k-points) and 36 s (with a search for the band edges over many further k-points) on 16 vCPUs (AMD EPYC).", "Together these used 2.0 vCPU-hours."]}}